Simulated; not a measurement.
{"formula": "NdCo2P2", "space_group": "I4/mmm", "property": "Bader charges", "method": {"name": "r²SCAN, with Bader's analysis of the density", "program": "our DFT code", "known_error": "In our tests on ten compounds of lanthanides with 4f in the core, our DFT code's charge on the lanthanide was 0.03 to 0.08 e higher than VASP's, and no other element's differed by more."}, "notes": ["A Bader charge is not an oxidation state: in a salt it's usually smaller, and in an alloy it also counts how the atoms share the space.", "Our own script averages the atoms' charges, and gives any maximum of the density on a bond between two like atoms of a non-metal or metalloid to those atoms.", "Electrons between the atoms, as in an electride, count as an atom's unless the density has a maximum there.", "The remaining notes are on the crystal's structure and ground state.", "Nd is calculated as trivalent, with its 4f electrons held in the core, so their moment and levels are left out. Its PAW file is pslibrary's, regenerated with an added f projector that was set by agreement with VASP.", "r²SCAN can give a metal moments that are too large, or that the real one lacks, and can choose the wrong order."], "caution": "The crystal's structure or ground state is in some doubt; see the notes after the results.", "values": {"mean_charges_e": {"Nd": 1.58, "Co": 0.05, "P": -0.84}, "mean_basin_volumes_Å3": {"Nd": 17.8, "Co": 11.3, "P": 16.9}}, "structure": {"cell": {"a": 3.88, "c": 9.846}, "sites": [["Nd", "2a", 0, 0, 0], ["Co", "4d", 0, 0.5, 0.25], ["P", "4e", 0, 0, 0.361]], "relaxed_in": "r²SCAN", "starting_structure": "a calculated one from the Materials Project"}, "ground_state": {"method": "r²SCAN", "program": "our DFT code", "energy_above_hull_meV_per_atom": 0, "magnetic_order_without_4f_moments": "ferromagnetic", "kind_of_order_is_decided_in_this_method": false}, "notes_on_the_results": {"notes": ["The remaining notes are on the crystal's structure and ground state.", "Learned potentials relaxed some other structures of this formula and put them higher, and DFT didn't calculate them, so one may still be lower.", "The magnetic order is undecided, since the lowest states are too close to rank with confidence."]}, "run_times": {"this_property": ["Our DFT code, r²SCAN single point with Bader charges (5 atoms, 1,200 k-points, spin-polarised): 36 s on 4 vCPUs (AMD EPYC)."]}}